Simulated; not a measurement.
{"material": "amorphous Ge₄₃Te₅₇", "family": "selector and phase-change alloys", "design": {"base": "Ge", "second": "Te", "second_percent": 57, "third": null, "third_percent": 0, "fourth": null, "fourth_percent": 0}, "nominal_atomic_percent": {"Ge": 43.0, "Te": 57.0}, "method": "One cell of this glass, which learned potentials quenched from the melt and DFT then relaxed. One cell's values scatter about the glass's. The melts were cooled under a load, which was chosen to bring six trial glasses near their measured densities. So fast a quench leaves more disorder than a real glass has, and the composition may really crystallise or unmix. VASP then calculated the cells in r²SCAN+rVV10 at one k-point, without spin. A cell counts as relaxed if no force is over 0.15 eV/Å. A learned potential proposes how the ions follow a strain or a field, and directions in which it slides are pinned. That can leave one cell's modulus a fifth too high. The moduli are Voigt's averages, an upper bound. Neighbours are counted within 0.4 Å of the sum of their covalent radii but not across four-membered rings, and their means are over the atoms. The mean bond length averages each kind of bond's median. The formation energy is from the elements' crystals and molecules, whose runs had their own cutoff and k-meshes, with no correction. The electrons' responses are plain r²SCAN's. The spectrum is of independent electrons on a finer mesh, with the empty bands raised by HSE06's shift. Tauc's line is fitted where α is 100,000 to 400,000 per cm. The index is at 1550 nm, from that spectrum alone. The index leaves out the defects' absorption, below the Tauc gap or under 0.25 eV in r²SCAN. A nearly gapless cell's index can be a fifth from the others'.", "check_against_measurements": {"summary": "Against measurements on chalcogenide films and glasses, this method's mean error, and its root-mean-square error in a change, were: density 3% low and 4% (32 cases, and 1 with no value); Young's modulus 14% low and 20% (32 cases); index 7% high and 11% (18 cases); dielectric constant κ 4% high and 24% (8 cases, and 2 with no value); Tauc gap 22% low and 29% (27 cases). Over amorphous materials of all sorts, they were 1% high and 2% for 50 bond lengths, and 1% high and 13% for 53 coordination numbers. Between like materials the Tauc gap did no better than predicting no change. There were too few cases to judge dielectric constant κ. No formation energy or thermal conductivity was compared.", "properties": {"density": {"bar": "met", "least_change_taken_as_resolved": "10%"}, "Young's modulus": {"bar": "missed, with an error in a change of 20%, against a bar of 13% and 44% for predicting no change", "least_change_taken_as_resolved": "22%"}, "refractive index": {"bar": "missed, with an error in a change of 11%, against a bar of 3.5% and 22% for predicting no change", "least_change_taken_as_resolved": "13%"}, "mean bond length": {"bar": "missed, with an error in a change of 2.7% among films, against a bar of 2% and 22% for predicting no change", "least_change_taken_as_resolved": "4%"}, "mean coordination number": {"bar": "missed, with an error in a change of 13% (15% among films), against a bar of 10% and 69% for predicting no change", "least_change_taken_as_resolved": "17%"}}, "failed": {"Tauc gap, between like materials": "an error in a change of 29%, against a bar of 9% and 24% for predicting no change"}}, "atoms_in_the_cell": {"Ge": 43, "Te": 57}, "density_g_per_cm3": 5.51, "youngs_modulus_gpa": 25.436, "mean_coordination": 2.9, "mean_bond_length_angstrom": 2.704, "formation_energy_ev_per_atom": 0.064, "refractive_index": 4.695, "bulk_modulus_gpa": 20.296, "shear_modulus_gpa": 9.851, "hse06_gap_between_levels_at_gamma_ev": 0.496, "failures": ["It gave no response to a field. Its gap in r²SCAN is under 0.25 eV, which is too narrow for a finite field."], "structure_from_the_learned_potential": {"cubic_cell_side_angstrom": 14.536, "positions_angstrom": {"Ge": [[4.332, 6.397, 9.064], [9.502, 13.887, 7.273], [10.704, 7.498, 0.149], [6.527, 9.505, 8.013], [11.349, 0.853, 3.806], [1.074, 9.121, 6.69], [6.498, 7.955, 2.462], [1.082, 7.891, 12.148], [11.13, 6.522, 7.139], [0.439, 0.176, 4.928], [11.796, 2.538, 9.498], [13.585, 7.901, 3.841], [11.763, 12.466, 12.591], [5.869, 11.39, 1.819], [13.615, 12.558, 1.855], [12.493, 9.322, 14.272], [10.388, 3.94, 12.78], [9.853, 12.031, 1.668], [8.942, 3.087, 6.26], [8.196, 1.526, 10.008], [7.466, 14.301, 3.77], [13.715, 4.577, 6.2], [3.32, 10.38, 7.1], [14.278, 1.63, 1.097], [14.002, 5.515, 0.006], [13.459, 9.899, 7.749], [11.002, 0.341, 12.704], [7.953, 4.927, 13.348], [8.77, 5.427, 2.483], [3.559, 9.937, 4.09], [6.663, 1.286, 12.07], [3.395, 9.75, 9.598], [4.04, 2.437, 8.148], [2.081, 14.182, 8.826], [3.481, 9.153, 0.491], [8.968, 9.486, 7.45], [3.545, 13.87, 13.156], [3.609, 4.486, 11.993], [0.267, 2.255, 6.308], [11.651, 11.39, 10.262], [2.727, 2.734, 13.522], [5.131, 5.041, 5.045], [7.883, 12.717, 9.369]], "Te": [[12.412, 12.36, 7.916], [5.71, 8.759, 10.445], [3.44, 6.882, 13.012], [0.535, 10.157, 4.28], [0.115, 7.904, 0.78], [5.898, 4.355, 7.549], [1.377, 3.927, 1.027], [3.62, 7.585, 2.707], [13.065, 2.779, 3.239], [5.781, 11.992, 7.675], [11.132, 1.549, 6.718], [11.479, 14.212, 1.252], [12.895, 9.065, 10.169], [0.89, 6.553, 5.504], [3.288, 11.669, 1.909], [2.192, 13.279, 6.278], [1.766, 7.687, 9.437], [8.911, 1.528, 13.794], [11.827, 8.783, 5.976], [8.758, 2.113, 3.559], [8.961, 6.992, 8.399], [8.846, 7.394, 12.724], [6.192, 9.595, 14.526], [12.952, 5.32, 8.626], [14.075, 12.073, 13.651], [14.339, 5.376, 11.964], [2.708, 3.01, 5.867], [0.663, 12.111, 9.897], [12.804, 13.271, 4.724], [9.146, 10.442, 10.027], [12.665, 2.355, 12.408], [5.755, 2.847, 3.405], [9.14, 12.684, 4.873], [7.358, 1.056, 7.507], [12.053, 10.311, 2.215], [11.501, 5.0, 0.881], [1.609, 0.37, 2.617], [6.442, 10.29, 4.081], [7.511, 6.288, 4.716], [6.167, 4.254, 11.418], [9.392, 3.84, 9.983], [6.485, 5.326, 0.978], [4.714, 1.475, 0.035], [6.75, 12.911, 11.889], [9.414, 8.05, 2.405], [1.335, 0.814, 12.524], [2.476, 4.124, 9.672], [4.723, 8.036, 6.692], [11.495, 6.382, 11.792], [11.346, 5.017, 5.006], [4.59, 14.266, 10.649], [9.727, 11.202, 13.598], [2.525, 11.058, 11.672], [7.182, 13.589, 1.232], [10.389, 0.036, 10.129], [5.098, 0.441, 4.686], [0.03, 1.377, 8.74]]}}, "structure_relaxed_by_dft": {"cubic_cell_side_angstrom": 14.633, "positions_angstrom": {"Ge": [[4.328, 6.448, 9.173], [9.612, 13.986, 7.29], [10.857, 7.634, 0.313], [6.514, 9.524, 8.029], [11.466, 0.726, 3.645], [1.044, 9.104, 6.683], [6.494, 7.949, 2.517], [1.12, 7.795, 12.229], [11.15, 6.594, 7.095], [0.519, 0.341, 4.987], [11.932, 2.503, 9.32], [13.54, 8.03, 3.759], [11.679, 12.564, 12.639], [5.802, 11.426, 1.828], [13.649, 12.872, 1.654], [12.701, 9.376, 14.316], [10.583, 4.111, 12.777], [9.78, 11.906, 1.752], [9.089, 3.145, 6.289], [8.36, 1.603, 9.978], [7.623, 14.377, 3.834], [13.75, 4.622, 6.115], [3.292, 10.377, 7.097], [14.587, 1.438, 1.188], [14.132, 5.506, 0.049], [13.487, 9.902, 7.774], [10.958, 0.356, 12.682], [8.175, 5.067, 13.435], [8.905, 5.472, 2.647], [3.514, 9.915, 4.071], [6.777, 1.285, 11.943], [3.273, 9.763, 9.619], [4.155, 2.485, 8.31], [1.992, 14.232, 8.951], [3.429, 9.068, 0.509], [8.993, 9.55, 7.483], [3.612, 13.992, 13.218], [3.831, 4.45, 12.239], [0.295, 2.358, 6.471], [11.553, 11.382, 10.364], [2.846, 2.724, 13.769], [5.153, 5.025, 5.164], [7.842, 12.748, 9.189]], "Te": [[12.357, 12.34, 8.054], [5.636, 8.808, 10.455], [3.562, 6.938, 13.071], [0.457, 10.201, 4.33], [0.15, 7.913, 0.829], [5.982, 4.419, 7.702], [1.348, 3.866, 1.132], [3.648, 7.5, 2.725], [13.102, 2.703, 3.179], [5.684, 12.024, 7.607], [11.299, 1.662, 6.772], [11.246, 14.194, 1.254], [13.048, 9.209, 10.281], [0.81, 6.552, 5.287], [3.18, 11.65, 1.894], [2.229, 13.529, 6.406], [1.666, 7.636, 9.505], [8.791, 1.367, 13.766], [11.802, 8.887, 5.948], [8.998, 2.053, 3.631], [8.954, 7.049, 8.372], [9.07, 7.525, 12.851], [6.14, 9.672, 14.589], [13.047, 5.447, 8.539], [14.067, 12.361, 13.593], [14.483, 5.308, 12.074], [2.71, 3.238, 6.149], [0.639, 12.155, 9.952], [13.004, 13.481, 4.776], [9.033, 10.465, 10.085], [12.667, 2.345, 12.754], [5.882, 2.876, 3.543], [9.13, 12.626, 4.993], [7.444, 1.089, 7.546], [12.278, 10.528, 2.136], [11.567, 5.093, 0.861], [1.965, 0.582, 2.83], [6.384, 10.303, 4.094], [7.475, 6.389, 4.747], [6.421, 4.365, 11.528], [9.602, 3.891, 10.018], [6.723, 5.297, 0.939], [4.744, 1.333, 0.215], [6.63, 13.046, 11.637], [9.528, 8.118, 2.521], [1.321, 0.83, 12.833], [2.604, 4.007, 9.987], [4.678, 8.035, 6.734], [11.664, 6.466, 11.86], [11.336, 5.057, 4.972], [4.477, 14.597, 10.526], [9.627, 11.341, 13.69], [2.578, 11.215, 11.695], [7.215, 13.584, 1.309], [10.496, 0.076, 10.129], [5.291, 0.478, 4.819], [0.135, 1.564, 8.993]]}}, "run_times": ["melt and quench on a learned NEP in LAMMPS, and an anneal on PET-MAD-S 1.6, 6 runs (100 atoms): 816 to 1,167 s each on 4 vCPUs (Intel Xeon).", "r²SCAN+rVV10 relaxation in VASP, 4 runs (100 atoms): 527 to 2,730 s each on 16 vCPUs (AMD EPYC, Intel Xeon).", "r²SCAN response to a field in VASP, with no result: 60 s on 16 vCPUs (Intel Xeon).", "r²SCAN+rVV10 elastic constants in VASP, 4 runs (100 atoms): 691 to 1,778 s each on 16 vCPUs (AMD EPYC, Intel Xeon).", "HSE06 levels in VASP, 3 runs (100 atoms): 201 to 229 s each on 16 vCPUs (AMD EPYC, Intel Xeon).", "r²SCAN optical spectrum in VASP, 3 runs (100 atoms): 415 to 904 s each on 16 vCPUs (AMD EPYC).", "r²SCAN response to a field in VASP, 2 runs (100 atoms): 3,128 to 3,292 s each on 16 vCPUs (AMD EPYC).", "r²SCAN+rVV10 force constants in VASP, 2 runs (100 atoms): 483 to 620 s each on 16 vCPUs (AMD EPYC)."]}